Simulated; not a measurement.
{"formula": "Sr3ZnN", "space_group": "Pm-3m", "property": "magnetic moments under pressure", "method": {"name": "r²SCAN+rVV10, from cells of slightly less and more volume with the shape and atoms relaxed, at 0 K", "program": "dft", "known_error": "In our tests of r²SCAN on three strongly magnetic metals, the net moment's fall with pressure was within 12% of the measured one in two of them, but three times too small in YFe₂, and in 29 crystals whose d ln m/d ln V was 1 or more, another meta-GGA found no magnetic order in half, and typically differed by a factor of two in the rest."}, "caution": "The crystal's structure or ground state is in some doubt; see the notes after the results.", "structure": {"cell": {"a": 5.217}, "sites": [["Sr", "3c", 0, 0.5, 0.5], ["Zn", "1a", 0, 0, 0], ["N", "1b", 0.5, 0.5, 0.5]], "relaxed_in": "r²SCAN+rVV10", "starting_structure": "a calculated one from the Alexandria database"}, "values": {"log_moment_slope_with_log_volume": -0.14, "hydrostatic_bulk_modulus_GPa": 40.5}, "ground_state": {"method": "r²SCAN+rVV10", "program": "dft", "energy_above_hull_meV_per_atom": 66, "magnetic_order": "antiferromagnetic"}, "notes_on_the_results": {"notes": ["With 2% less and more volume (steps of 0.02 in ln V), and the shape and atoms relaxed, in the same magnetic order, the pressure changes by +0.84 and −0.78 GPa, which is a bulk modulus of 40.5 GPa.", "The integral of the spin density's size, which is 0.37 μB per atom, changes by +0.24% when squeezed and by −0.30% when stretched, so d ln m/d ln V is −0.14.", "The remaining notes are on the crystal's structure and ground state.", "Only some starts reach its moments, and DFT often gives such a metal moments that the real one lacks, so this one's may not be real.", "The ground state's bands, in r²SCAN+rVV10, touch or overlap only slightly, and that functional can close a real gap."]}, "run_times": {"this_property": ["r²SCAN+rVV10 relaxation in a fixed cell, 3 runs (10 atoms, 7×7×7 k-mesh, spin-polarised, 1 step): 8 to 13 s each on 16 vCPUs (Intel Xeon), summing to 31 s."]}}